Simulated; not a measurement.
{"reaction": "[Ru(C₂H₃N₃)₂(H₂O)₄]³⁺ ⇌ [Ru(C₂H₃N₃)₂(OH)(H₂O)₃]²⁺ + H⁺", "what": "Loss of a proton from Ru(III) with 2 × 1,2,4-triazole, at a net charge of +3", "ligand": {"name": "1,2,4-triazole", "as_a_neutral_molecule": "C₂H₃N₃", "SMILES_without_its_movable_protons,_and_with_its_donors_numbered": "c1[n:3]c[n-:1][n:2]1"}, "about": "An equilibrium in water at 25 °C and infinite dilution, of the sort that decides what wet etches, cleans and polishes dissolve and keep in solution. A complex here has one central atom, and is given in its lowest form found, with whatever number of bound waters that has. Ions and ligands are crossed to fill series, so many of these species would really precipitate, polymerise or react further, or form too slowly to be seen, and none of that is considered.", "series": ["Loss of a proton from M(III) with 2 × 1,2,4-triazole, at a net charge of +3", "Loss of a proton from Ru(III) with 2 × L, at a net charge of +3", "Loss of a proton from Ru(III) with n × 1,2,4-triazole, at a net charge of +3", "Loss of a proton from Ru(III) with 2 × 1,2,4-triazole, at a net charge of q"], "method": {"solvent": "There are two models of the water, both inside a continuum. The fuller one gives each solute 12 explicit outer waters, beyond any that are bound to its centre. The other has no outer waters. The continuum has no hydrogen bonds, and hydrates small or highly charged ions too weakly, so without outer waters a reaction that neutralises charge is often too favourable by many powers of ten.", "structures": "The learned potential OrbMol-v2, with a cheap continuum and corrections from DFT, searched the number of bound waters, the donors, the protons' places, the shape and the conformation. The lowest forms were then relaxed in B3LYP-D4 by PySCF, in C-PCM water with SMD's radii, with def2-SVP on H to F, def2-TZVP on heavier atoms (less the main groups' f functions), and diffuse functions on N, chalcogens and halogens. They were ranked by their free energy in ωB97M-V, the main method, less 8 kJ/mol for each bound water, which is our estimate of its gain from outer waters. The lowest was given outer waters, as were any close second and any likely form with one or two more bound waters, which may last only among outer ones. The lowest of those was then taken, by that method and the potential's vibrations, or by DFT's own where those were in doubt. It's used in every method. The model with no outer waters uses the form from which that cluster was begun, which needn't be its own lowest. Except under its clusters, a species is described below as it is with no outer waters.", "outer_waters": "The learned potential searched about 250 arrangements of the outer waters on that form, and B3LYP-D4 relaxed the whole of the likeliest cluster in which the solute keeps its protons and ligands. Its vibrations are from one-sided differences of DFT's forces, less the potential's estimate of their anharmonic error. A solute X has the chemical potential of X(H₂O)₁₂, less that of (H₂O)₁₂ at a twelfth of the liquid's concentration. One minimum so stands for the liquid's many arrangements. Bound waters may come off as it relaxes, which leaves more than 12 outer ones, and those further ones are subtracted at water's own chemical potential. The solute's conformation isn't searched again among the waters, so it may keep an inner hydrogen bond that they would really open. A free ligand, or an ion with only water's ligands, usually has the mean of two or three independent searches. Any CCSD(T) value with outer waters is ωB97M-V's, plus what CCSD(T) changes in the reaction without them, in which each proton is for this counted as H₃O⁺ less H₂O. There is none if a species has another form among the waters.", "free_energies": "All methods share the terms for nuclear motion: a rigid rotor with B3LYP-D4's unscaled harmonic vibrations, from differences of its forces, with Grimme's free-rotor entropy for modes under about 100 cm⁻¹. Small imaginary wavenumbers, which waters' nearly free turns often give, count as real. The terms include the spin's multiplicity and the symmetry number, which for a complex and its clusters is that of its donors on the nearest ideal polyhedron, halved if it's chiral and its ligand isn't. A linear complex has the whole molecule's, if that is larger. Other forms, conformers and orbital degeneracy aren't counted. Solutes are at 1 mol/L, and water is the pure liquid.", "energies": "Final energies are single points by PySCF, in the def2-TZVPD basis with density fitting, in SMD's continuum of water at 25 °C, with SMD18's radii for Br and I and at least 2 Å for each metal. Elements past Kr have def2's scalar-relativistic core potentials, and there is no other relativity, no spin–orbit coupling and no counterpoise correction. The second continuum is C-PCM, with 1.2 times the van der Waals radii (1.32 Å for H, and at least 2.4 Å for metals) and no surface tensions. The values in a vacuum are on the same structures. There most ions with two or more negative charges don't bind their last electrons, which only the basis holds in. Open shells are unrestricted. Several fillings of the centre's open shell were tried where its levels lie close.", "water": "With outer waters, a water molecule's chemical potential is the step from (H₂O)₁₂ to (H₂O)₁₃, by the means of about 16 searches of each. Without them, it's that of one molecule in the continuum, at 55.34 mol/L.", "protons": "With outer waters, the proton's chemical potential is calculated, as the step from (H₂O)₁₂ to H⁺(H₂O)₁₂. Without them it isn't calculated: its hydration free energy is −1112.5 kJ/mol, which Tissandier and colleagues derived from measurements (as given by Kelly, Cramer and Truhlar, J. Phys. Chem. B 111, 408).", "properties": "Charges, spins and Wiberg's bond orders are of ωB97M-V's orbitals in SMD, in intrinsic atomic orbitals that are built on the free atoms' Hartree–Fock orbitals. The frontier levels are that calculation's too, where the lowest empty one is often a diffuse state, and the dipole is about the centre of mass.", "tests": "Of 464 species that were searched again with twice the starts, 13 came out over 14 kJ/mol lower with outer waters, which is 2.5 powers of ten in a constant, and 13 as much higher. The largest fall was 25 kJ/mol. Of 925 searches of outer waters on ions that had several, 1 ended over 25 kJ/mol above their middle one, or the lower of two. Such a stray is left out, but wouldn't be noticed in a complex with a ligand, which nearly always has only one. In 189 reactions with no outer waters, ωB97M-V/def2-QZVPPD was 2.9 kJ/mol from the main method on average (4.2% of their free energies' mean size). In 189 reactions with no outer waters, ωB97M-V by Psi4 was 0.9 kJ/mol from the main method on average (1.3% of their free energies' mean size).", "runs": "The runs below include those on rival forms, whose warnings needn't apply to the forms that are used."}, "results": [{"model": "with 12 outer waters", "equation": "[Ru(C₂H₃N₃)₂(H₂O)₄]³⁺ ⇌ [Ru(C₂H₃N₃)₂(OH)(H₂O)₃]²⁺ + H⁺", "known_error": "Against 183 pKa values of complexes and oxoacids that were measured, or follow from measured constants, ωB97M-V's values with 12 outer waters were 1.6 powers of ten off on average (26% of their mean size), with a mean error of −0.3. The other methods' average misses were: PBE0-D3(BJ) 2.2, r²SCAN-D4 2.6, CCSD(T) 2.1 (on 81). Between like-charged cases that differ only in the ion or the ligand, the 1548 changes were off by 55% of their measured mean size, and 90% of the 1221 of a power of ten or more had the right sign. Within one oxidation state, the 563 changes were off by 80% of their measured mean size, and 85% of the 362 of a power of ten or more had the right sign. The check of ωB97M-V, whose marks were 2 powers of ten, 50% and 85%, was missed. For the 15 with this case's charges, the mean error was −0.6, with a standard deviation of 1.4. For the 3 with this ion, the mean error was −2.0. Too few have this ligand to give an error for those.", "scatter": "Independent searches of one solute's outer waters scatter by about 6 kJ/mol, which here is a standard deviation of about 1.4 in the value.", "pKa": {"ωB97M-V": 0.2, "PBE0-D3(BJ)": -0.5, "r²SCAN-D4": -2.9}, "agreement": "The 3 methods differ in sign, and span 3.1. They share the structures and the model of the water, whose errors aren't in that spread."}, {"model": "with no outer waters", "equation": "[Ru(C₂H₃N₃)₂(H₂O)₄]³⁺ ⇌ [Ru(C₂H₃N₃)₂(OH)(H₂O)₃]²⁺ + H⁺", "known_error": "Against 184 pKa values of complexes and oxoacids that were measured, or follow from measured constants, ωB97M-V's values with no outer waters were 3.7 powers of ten off on average (61% of their mean size), with a mean error of −1.6. The other methods' average misses were: PBE0-D3(BJ) 3.7, r²SCAN-D4 3.6, LC-ωPBE-D3(BJ) 3.8, CCSD(T) 4.3 (on 98). Between like-charged cases that differ only in the ion or the ligand, the 1583 changes were off by 91% of their measured mean size, and 87% of the 1256 of a power of ten or more had the right sign. Within one oxidation state, the 564 changes were off by 118% of their measured mean size, and 85% of the 363 of a power of ten or more had the right sign. The check of ωB97M-V, whose marks were 2 powers of ten, 50% and 85%, was missed. For the 15 with this case's charges, the mean error was −6.8, with a standard deviation of 3.8. For the 3 with this ion, the mean error was −3.6. Too few have this ligand to give an error for those.", "pKa": {"ωB97M-V": -5.1, "PBE0-D3(BJ)": -3.2, "r²SCAN-D4": -5.7, "LC-ωPBE-D3(BJ)": -2.2}, "agreement": "The 4 methods agree in sign, and span 3.5, or 69% of ωB97M-V's value. They share the structures and the model of the water, whose errors aren't in that spread.", "in_another_continuum": {"ωB97M-V in C-PCM": -10.4}}], "free_energy's_parts_kJ_per_mol": {"ωB97M-V energy in a vacuum": 297.6, "ωB97M-V SMD solvation": 839.4, "the protons' cited hydration": -1112.5, "B3LYP-D4 nuclear motion, with spin and symmetry": -53.6, "total with no outer waters": -29.2, "ωB97M-V change to the model with outer waters": 30.4, "total with 12 outer waters": 1.2}, "species": [{"species": "[Ru(C₂H₃N₃)₂(H₂O)₄]³⁺", "spin": "doublet", "spins_tried": ["doublet"], "ωB97M-V_⟨S²⟩": 0.754, "coordination_number": 6, "shape": "octahedral", "opposite_each_other": ["H₂O and H₂O", "H₂O and ring N (like atom 1) of C₂H₃N₃", "H₂O and ring N (like atom 1) of C₂H₃N₃"], "bonds_to_the_centre": [{"donor": "ring N (like atom 1) of C₂H₃N₃", "B3LYP-D4_lengths_Å": [2.004, 2.004], "ωB97M-V_bond_orders": [0.53, 0.53]}, {"donor": "H₂O", "B3LYP-D4_lengths_Å": [2.075, 2.075, 2.094, 2.095], "ωB97M-V_bond_orders": [0.33, 0.33, 0.34, 0.34]}], "ωB97M-V_charges_e": {"Ru": 1.33, "C₂H₃N₃, on average": 0.42, "H₂O, on average": 0.21}, "ωB97M-V_spin_on_the_centre": 0.92, "the_ligands'_movable_protons_are_on": {"ring N (like atom 3)": 2}, "most_positive_proton": {"on": "O", "ωB97M-V_charge_e": 0.453, "B3LYP-D4_bond_length_Å": 0.973}, "ωB97M-V_levels_eV": {"highest filled": -10.441, "lowest empty": -2.019}, "ωB97M-V_dipole_D": 3.12, "ωB97M-V_SMD_solvation_energy_kJ_per_mol": -1627.5, "B3LYP-D4_zero_point_energy_kJ_per_mol": 599.7, "symmetry_number": 2, "searched": {"relaxations by the learned potential": 1056, "constitutions ranked by DFT": 44, "forms that DFT began to relax": 18}, "B3LYP-D4_harmonic_wavenumbers_cm⁻¹": "39 40 45 90 106 123 127 162 180 184 192 204 212 219 242 273 295 301 311 319 367 372 401 435 458 468 498 629 630 696 700 705 712 722 726 776 790 863 886 891 894 915 918 976 976 998 999 1085 1088 1116 1119 1174 1176 1235 1236 1349 1351 1443 1447 1533 1539 1578 1580 1587 1591 1592 1595 3289 3290 3298 3300 3496 3499 3563 3563 3705 3709 3745 3749 3788 3788", "B3LYP-D4_atoms_Å": "Ru 0.000 0.000 0.000; C 1.367 2.475 2.902; N 0.308 3.251 2.526; C -0.317 2.603 1.531; N 0.344 1.477 1.310; N 1.404 1.391 2.171; H 2.065 2.738 3.694; H -1.205 2.946 1.003; C -3.392 -1.042 1.955; N -2.529 -1.692 2.790; C -1.292 -1.477 2.317; N -1.405 -0.725 1.231; N -2.724 -0.449 1.000; H -4.473 -1.033 2.084; H -0.367 -1.854 2.748; O 1.413 0.807 -1.288; O -0.329 -1.580 -1.304; O -1.539 1.066 -0.938; O 1.525 -1.057 0.972; H 0.039 4.153 2.924; H -2.774 -2.240 3.617; H 2.311 0.431 -1.272; H 1.165 0.936 -2.220; H -0.912 -1.430 -2.070; H 0.442 -2.083 -1.618; H -1.609 0.900 -1.895; H -2.386 0.760 -0.538; H 1.942 -0.435 1.612; H 2.235 -1.359 0.378", "its_clusters_with_outer_waters": [{"hydrogen_bonds_given_to_the_outer_waters": 9, "hydrogen_bonds_taken_from_them": 2, "ωB97M-V_charge_on_them_e": 0.72, "B3LYP-D4_bonds_to_the_centre_Å": {"ring N (like atom 1) of C₂H₃N₃": [2.014, 2.034], "H₂O": [2.036, 2.068, 2.099, 2.118]}, "ωB97M-V_chemical_potential_less_that_with_no_outer_waters_kJ_per_mol": -57.8}], "the_first_cluster's_B3LYP-D4_atoms_Å": "Ru 0.000 0.000 0.000; C 1.550 2.747 2.566; N 0.626 3.577 2.004; C -0.024 2.848 1.085; N 0.486 1.624 1.088; N 1.482 1.556 2.024; H 2.238 3.047 3.352; H -0.831 3.199 0.447; C -3.289 -1.071 2.231; N -2.360 -1.122 3.225; C -1.193 -0.771 2.663; N -1.405 -0.508 1.380; N -2.729 -0.699 1.106; H -4.342 -1.310 2.366; H -0.240 -0.709 3.181; O 1.485 0.459 -1.364; O -0.461 -1.677 -1.059; O -1.330 1.147 -1.151; O 1.452 -1.044 1.134; H 0.454 4.595 2.245; H -2.515 -1.388 4.230; H 2.172 -0.257 -1.417; H 1.132 0.694 -2.268; H -1.061 -1.695 -1.859; H 0.156 -2.461 -1.075; H -0.921 1.302 -2.045; H -2.219 0.718 -1.328; H 1.824 -0.375 1.752; H 2.200 -1.307 0.518; O 0.694 3.719 -4.555; H 1.642 3.929 -4.535; H 0.271 4.465 -4.099; O 0.096 1.307 -3.415; H 0.318 2.176 -3.831; H -0.244 0.719 -4.128; O -2.092 -1.802 -3.135; H -2.323 -2.708 -3.390; H -1.725 -1.373 -3.946; O -0.974 -0.463 -5.249; H -0.336 -0.966 -5.780; H -1.597 -0.087 -5.892; O 5.742 -2.057 -0.856; H 6.160 -1.821 -0.012; H 6.214 -1.527 -1.518; O 1.224 -3.723 -0.931; H 1.027 -4.536 -1.421; H 1.075 -3.925 0.028; O 0.674 -3.689 1.732; H 0.925 -2.741 1.739; H 1.268 -4.113 2.369; O 0.144 6.176 2.583; H 0.159 6.378 3.531; H 0.808 6.785 2.174; O -2.686 -1.809 5.862; H -2.974 -2.726 5.998; H -3.343 -1.272 6.334; O 3.045 -1.653 -0.871; H 2.609 -2.509 -1.076; H 4.023 -1.801 -0.867; O 1.965 7.854 1.400; H 2.782 7.402 1.135; H 1.620 8.235 0.577; O -3.612 -0.146 -1.490; H -3.240 -0.824 -2.095; H -3.450 -0.489 -0.578"}, {"species": "[Ru(C₂H₃N₃)₂(OH)(H₂O)₃]²⁺", "spin": "doublet", "spins_tried": ["doublet"], "ωB97M-V_⟨S²⟩": 0.753, "coordination_number": 6, "shape": "octahedral", "opposite_each_other": ["H₂O and OH", "H₂O and ring N (like atom 1) of C₂H₃N₃", "H₂O and ring N (like atom 1) of C₂H₃N₃"], "bonds_to_the_centre": [{"donor": "ring N (like atom 1) of C₂H₃N₃", "B3LYP-D4_lengths_Å": [2.019, 2.031], "ωB97M-V_bond_orders": [0.49, 0.46]}, {"donor": "OH", "B3LYP-D4_lengths_Å": [1.922], "ωB97M-V_bond_orders": [0.78]}, {"donor": "H₂O", "B3LYP-D4_lengths_Å": [2.115, 2.133, 2.146], "ωB97M-V_bond_orders": [0.29, 0.27, 0.27]}], "ωB97M-V_charges_e": {"Ru": 1.25, "C₂H₃N₃, on average": 0.36, "H₂O, on average": 0.16, "OH": -0.46}, "ωB97M-V_spin_on_the_centre": 0.84, "the_ligands'_movable_protons_are_on": {"ring N (like atom 3)": 2}, "most_positive_proton": {"on": "O", "ωB97M-V_charge_e": 0.446, "B3LYP-D4_bond_length_Å": 0.973}, "ωB97M-V_levels_eV": {"highest filled": -9.475, "lowest empty": -0.896}, "ωB97M-V_dipole_D": 8.44, "ωB97M-V_SMD_solvation_energy_kJ_per_mol": -788.1, "B3LYP-D4_zero_point_energy_kJ_per_mol": 565.5, "symmetry_number": 1, "searched": {"relaxations by the learned potential": 264, "constitutions ranked by DFT": 27, "forms that DFT began to relax": 9}, "B3LYP-D4_harmonic_wavenumbers_cm⁻¹": "34 47 62 70 113 128 139 154 160 168 190 221 237 241 249 286 293 301 304 326 342 380 401 402 498 603 612 627 630 662 695 703 704 708 751 808 813 875 886 901 911 962 976 977 994 998 1078 1091 1122 1123 1153 1170 1229 1236 1350 1351 1449 1449 1542 1545 1559 1572 1576 1588 1600 3288 3289 3302 3303 3529 3548 3573 3576 3724 3731 3774 3784 3799", "B3LYP-D4_atoms_Å": "Ru 0.000 0.000 0.000; C 3.315 -0.670 -2.255; N 2.759 0.254 -3.090; C 1.594 0.631 -2.532; N 1.452 -0.041 -1.402; N 2.533 -0.862 -1.224; H 4.267 -1.162 -2.439; H 0.902 1.359 -2.947; C -1.806 3.320 -1.544; N -2.452 2.423 -2.337; C -1.991 1.201 -1.993; N -1.103 1.359 -1.031; N -0.981 2.692 -0.743; H -1.965 4.396 -1.585; H -2.301 0.258 -2.436; O -1.391 0.101 1.590; O -0.975 -1.441 -0.818; O 1.154 -1.454 1.077; O 1.000 1.674 0.865; H 3.148 0.599 -3.970; H -3.151 2.627 -3.052; H -1.056 -0.172 2.461; H -1.842 0.952 1.726; H -0.658 -2.294 -0.477; H 1.439 -1.177 1.964; H 1.974 -1.579 0.551; H 0.484 2.478 0.638; H 1.138 1.671 1.827", "its_clusters_with_outer_waters": [{"hydrogen_bonds_given_to_the_outer_waters": 7, "hydrogen_bonds_taken_from_them": 4, "ωB97M-V_charge_on_them_e": 0.37, "B3LYP-D4_bonds_to_the_centre_Å": {"ring N (like atom 1) of C₂H₃N₃": [2.027, 2.03], "OH": [1.945], "H₂O": [2.075, 2.132, 2.153]}, "ωB97M-V_chemical_potential_less_that_with_no_outer_waters_kJ_per_mol": -34.5}], "the_first_cluster's_B3LYP-D4_atoms_Å": "Ru 0.000 0.000 0.000; C 2.736 -1.652 -2.531; N 2.112 -0.899 -3.479; C 1.123 -0.243 -2.847; N 1.146 -0.588 -1.568; N 2.166 -1.478 -1.364; H 3.587 -2.299 -2.733; H 0.427 0.448 -3.315; C -1.261 3.376 -1.938; N -2.269 2.571 -2.354; C -2.032 1.357 -1.814; N -0.923 1.427 -1.105; N -0.426 2.701 -1.179; H -1.174 4.430 -2.191; H -2.655 0.478 -1.943; O -0.988 0.660 1.701; O -1.442 -1.234 -0.426; O 1.008 -1.516 1.149; O 1.529 1.427 0.416; H 2.350 -0.842 -4.499; H -3.152 2.824 -2.843; H -1.216 -0.065 2.350; H -1.784 1.268 1.603; H -1.354 -2.061 0.082; H 1.286 -1.250 2.071; H 1.803 -1.767 0.636; H 1.275 2.249 -0.049; H 1.558 1.657 1.389; O -1.030 -3.308 1.631; H -0.132 -2.944 1.475; H -0.917 -4.259 1.779; O 0.749 4.552 3.508; H 0.354 4.807 4.357; H 1.490 5.165 3.380; O 1.138 1.866 3.005; H 1.080 2.811 3.276; H 0.228 1.612 2.738; O -4.953 2.746 -2.971; H -5.405 3.602 -3.017; H -5.052 2.448 -2.034; O -1.397 -1.278 3.480; H -0.480 -1.190 3.815; H -1.376 -2.092 2.924; O 2.796 -0.812 -6.147; H 3.152 0.043 -6.438; H 2.059 -0.991 -6.753; O -2.940 2.399 1.650; H -2.362 3.194 1.543; H -3.571 2.383 0.897; O 1.403 -0.775 3.682; H 1.489 0.205 3.655; H 2.138 -1.101 4.223; O -3.942 0.036 3.041; H -3.651 0.938 2.811; H -3.131 -0.404 3.363; O -4.024 -0.621 0.273; H -3.990 -0.493 1.247; H -3.087 -0.798 0.005; O -4.877 1.883 -0.335; H -4.599 0.935 -0.203; H -5.732 1.957 0.113; O -1.032 4.345 1.318; H -0.416 4.423 2.077; H -0.534 3.873 0.627"}], "run_times": ["a search by a learned potential (OrbMol-v2, with a cheap continuum), with single points by B3LYP-D4 in C-PCM water in PySCF, 2 runs (29 atoms): 744 to 1,057 s each on 16 vCPUs (AMD EPYC).", "relaxation of the likeliest forms by B3LYP-D4 in C-PCM water, in PySCF, 3 runs (28 to 29 atoms): 1,704 to 2,270 s each on 16 vCPUs (AMD EPYC, Intel Xeon).", "a search by a learned potential (OrbMol-v2, with a cheap continuum), with single points and forces by B3LYP-D4 in C-PCM water in PySCF, 3 runs (29 to 32 atoms): 1,339 to 1,908 s each on 16 vCPUs (AMD EPYC).", "a search by a learned potential (OrbMol-v2, with a cheap continuum), with single points by B3LYP-D4 in C-PCM water in PySCF (3 atoms): 18 s on 8 vCPUs (AMD EPYC).", "relaxation of the likeliest forms by B3LYP-D4 in C-PCM water, in PySCF (3 atoms): 17 s on 4 vCPUs (AMD EPYC).", "vibrations by B3LYP-D4 in C-PCM water, in PySCF (3 atoms): 5 s on 4 vCPUs (AMD EPYC).", "def2-TZVPD single points in PySCF, in four functionals in SMD water, and in ωB97M-V also in C-PCM and a vacuum (3 atoms): 11 s on 4 vCPUs (AMD EPYC).", "def2-TZVPD single points in PySCF, in four functionals in SMD water, and in ωB97M-V also in C-PCM and a vacuum, 5 runs (28 to 29 atoms): 1,172 to 1,492 s each on 8 vCPUs (AMD EPYC, Intel Xeon).", "vibrations by B3LYP-D4 in C-PCM water, in PySCF, 2 runs (28 to 29 atoms): 716 to 1,203 s each on 32 vCPUs (AMD EPYC).", "a search of outer waters by a learned potential (OrbMol-v2, with a cheap continuum), 2 runs (64 to 65 atoms): 1,315 to 1,967 s each on 32 vCPUs (AMD EPYC).", "relaxation with outer waters by B3LYP-D4 in C-PCM water, in PySCF, 2 runs (64 to 65 atoms): 1,651 to 1,787 s each on 32 vCPUs (AMD EPYC).", "vibrations with outer waters by B3LYP-D4 in C-PCM water, in PySCF, 12 runs (64 to 65 atoms): 2,697 to 4,761 s each on 32 vCPUs (AMD EPYC, Intel Xeon).", "def2-TZVPD single points in PySCF, in three functionals in SMD water, 2 runs (64 to 65 atoms): 1,820 to 1,822 s each on 32 vCPUs (AMD EPYC, Intel Xeon)."]}